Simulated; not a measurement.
{"property": "formation energy and charge levels of a defect in a 2D semiconductor or insulator", "host": "monolayer HfS₂ (1T)", "formula": "HfS2", "defect": "the atoms of CH₃ on a site of S", "symbol": "CH₃_S", "series": ["Groups on a site of S, in monolayer HfS₂, with what is put in changing", "Monolayers with CH₃ on the site of an anion, with the host changing"], "method": "Plane-wave PAW DFT in our DFT code, on a free-standing monolayer that repeats only in its plane, with no symmetry and no vibrations. r²SCAN+rVV10 made 63 rough relaxations in a cell of 36 sites at one k-point, from different sites, remade bonds, random moves and net spins, and from the lowest neutral shapes among 120 relaxations in a learned potential. The search had no starts from the learned potential PET-MAD. In 3,051 other cases its starts gave a neutral form over 0.1 eV (4% of a typical gap) below the other first starts' in 1.0%, and such a form of another defect in 2.4%. That test covered only neutral states. r²SCAN+rVV10 relaxed the lowest few at each charge in the main cell of 108 sites at Γ, and HSE06, which has no dispersion here, relaxed the lowest few of those, and each charge's shape at the next. r²SCAN+rVV10 also tried HSE06's lowest. rev-vdW-DF2 relaxed only r²SCAN+rVV10's lowest, or failing that HSE06's. Each of these three functionals has its own lattice, which is held. Forces were brought under 0.025 eV/Å. The charges from −2 to +2 were tried. The screened hybrid is a single point on HSE06's structure. It is r²SCAN with a share of exact exchange that follows the sheet's calculated screening, from 10% at short range to 100% at long range. Spin–orbit coupling is only in the values that name it, which are single points with any moment along the normal. Each listed charge's lowest state in the main cell was tested by our DFT code's search for lower electronic states. A charged cell is corrected to a lone defect by our own form of the dielectric-slab correction (after Komsa and others, Phys. Rev. X 4, 031044), with r²SCAN+rVV10's static polarisabilities and the far atoms' potentials.", "lab_check_and_known_error": "This kind missed its lab check for levels, sites and ionisation energies, and passed it for the type of doping. The levels were measured by tunnelling in Mo and W dichalcogenides on substrates, while these sheets are free, and are themselves uncertain by 0.1 to 0.35 eV. With spin–orbit shifts added, HSE06's one-electron levels missed 21 measured depths by 0.30 eV on average (14% of the gap, against a mark of 10%), mostly by being shallower, and ordered 87% of clearly different pairs rightly. Its charge transition levels missed 12 by 0.29 eV (15%), the screened hybrid's by 0.27 (14%), and both ordered only 55% rightly. HSE06 had the measured type of doping in 24 of 26 cases, and the site, shape or spin in 10 of 14, some of them measured on thicker crystals, and two hosts' ionisation energies missed by 3% on average. Before doubtful measurements were set aside those were 25 of 29, 10 of 15 and, for three hosts, 6%. No formation energy was checked against a measurement. In r²SCAN+rVV10, and mostly in Mo and W dichalcogenides, a cell about twice as large moved formation energies and levels by 0.02 eV on average (under 1% of the mean energy or gap), though a shallow carrier's can move by 0.2. In that functional VASP repeated 49 formation energies to 0.02 eV on average (0.7% of their mean size), and 99 levels to under 0.01 eV (0.3% of the gap). In 59 cases from across this kind, a search with three times the starts found an HSE06 state that was over 0.1 eV lower (4% of a typical gap) at 10 of 195 charges, by up to 0.85 eV, though at none in a Mo or W dichalcogenide.", "definitions": "A defect counts as named while its guests stay near their sites and no other atom leaves its own by most of a bond. Other defects of the same atoms, such as swaps, weren't searched in full. Charge transition levels are thermodynamic, between the lowest shapes and spins found at each charge, and include the weakly screened energy of charging a sheet in vacuum. Of the band gaps, only the screened hybrid's and G₀W₀'s have that energy too, so a level just beyond another method's edge (a negative depth) can be inside a free sheet's gap. The screened hybrid's depths can be a few tenths of an eV too large, as its gap is mostly wider than G₀W₀'s and lacks spin–orbit coupling. A substrate or a dielectric would narrow the gap, and make donors and acceptors shallower. A carrier spreads over the cell if its mean weight on the outer half of the atoms is over 60% of that on all. A charge that is only such a carrier isn't counted, and a method that doesn't hold a charge has no value for its levels. A defect that is positive at mid-gap acts as a donor, and one that is negative as an acceptor, while a neutral one may still be a deep trap. There two charges are given where a level lies within 0.1 eV, and a neutral defect's spread carrier counts as given up. The screening length is 2π times the in-plane polarisability. One-electron levels are Kohn–Sham eigenvalues above that method's valence band, aligned by the far atoms with no charge correction. They're among the ten bands on either side of the last filled one, less those that spread over the cell. Without spin or spin–orbit coupling each holds two electrons. HSE06's solid reservoirs have r²SCAN+rVV10's cells, which are scaled to its own minimum unless they hold layers, chains or molecules. In a limit that is rich in one of the host's elements, the monolayer sets the other's, and no further compound is considered. A method in which the monolayer is unstable against its elements has no such limits. Heights count from the bent sheet, and nearest atoms are in Å from the defect's middle, with z along the normal. Moments are Hirshfeld's. A small v is a vacancy.", "notes": ["At the charge +2, r²SCAN+rVV10 didn't hold a further hole at the defect.", "At the charge -1, HSE06 didn't hold a further electron at the defect.", "At the charge -2, r²SCAN+rVV10 didn't hold a further electron at the defect."], "host_values": {"lattice_constants_Å": {"HSE06": [3.649], "r²SCAN+rVV10": [3.633], "rev-vdW-DF2": [3.629]}, "bonds_in_HSE06_Å": {"Hf–S": [2.55]}, "band_gap_eV": {"HSE06": 2.18, "screened hybrid": 3.05, "r²SCAN+rVV10": 1.63, "rev-vdW-DF2": 1.22, "r²SCAN+rVV10 with spin–orbit coupling": 1.56, "G₀W₀ from r²SCAN, on HSE06's structure": 3.04}, "valence_band_from_the_vacuum_eV": {"HSE06": -7.06, "screened hybrid": -7.5, "r²SCAN+rVV10": -6.71, "rev-vdW-DF2": -6.52, "r²SCAN+rVV10 with spin–orbit coupling": -6.64}, "static_screening_length_in_r²SCAN+rVV10_Å": 101.8, "carriers_trapped_by_the_perfect_sheet": {"about": "In the same cells and methods, the sheet with no defect was searched for a pair of holes or of electrons that traps itself, from joined atoms and broken bonds, and in HSE06 for a single carrier, from a few distortions. A positive depth means that they are lower trapped than in the band, and a negative one that the state is metastable. No barrier to trapping was calculated, and none of this was checked against a measurement.", "states": [{"carriers": "two holes", "structure_in_HSE06": "Of the host's atoms, these have drawn together: S–S from 3.65 to 2.09 Å. Of the host's atoms, these have drawn apart: Hf–S from 2.55 to 3.66 Å (×2). The sheet bends by 0.2 Å across the cell.", "transition": "(+2/0)", "above_the_valence_band_eV": {"HSE06": -0.27, "screened hybrid": 0.06, "r²SCAN+rVV10": -0.7}}]}, "formation_energy_eV_per_formula_unit": {"HSE06": -5.32, "r²SCAN+rVV10": -5.21, "rev-vdW-DF2": -4.72}}, "formation_energy_when_neutral_eV": {"caution": "Some of these results are doubtful; see the notes after them.", "from graphite, H₂ gas and α-S": {"HSE06": 2.55, "r²SCAN+rVV10": 2.36, "rev-vdW-DF2": 2.23}, "on the two limits": "They are lower bounds, since a guest's own compounds with the host's elements may form first, which can raise them by several eV.", "Hf-rich, with C from graphite and H from H₂ gas": {"HSE06": -0.11, "r²SCAN+rVV10": -0.24, "rev-vdW-DF2": -0.13}, "S-rich, with C from graphite and H from H₂ gas": {"HSE06": 2.55, "r²SCAN+rVV10": 2.36, "rev-vdW-DF2": 2.23}, "notes_on_the_results": {"caution": ["A carrier spreads over the cell, so this value depends on the cell's size. In r²SCAN+rVV10 it moves by +0.08 eV from Γ to the zone's boundary."]}}, "charge_with_the_Fermi_level_at_mid_gap": {"HSE06": "+1", "screened hybrid": "+1", "r²SCAN+rVV10": "+1", "rev-vdW-DF2": "+1"}, "charges_stable_within_the_gap": {"HSE06": [1, 0], "screened hybrid": [1, 0]}, "charge_transition_levels": [{"transition": "(+1/0)", "caution": "Some of these results are doubtful; see the notes after them.", "from_the_vacuum_eV": {"HSE06": -5.14, "screened hybrid": -5.11, "r²SCAN+rVV10": -5.31, "rev-vdW-DF2": -5.52, "r²SCAN+rVV10 with spin–orbit coupling": -5.3}, "above_the_valence_band_eV": {"HSE06": 1.91, "screened hybrid": 2.38, "r²SCAN+rVV10": 1.4, "rev-vdW-DF2": 1.0, "r²SCAN+rVV10 with spin–orbit coupling": 1.34}, "below_the_conduction_band_eV": {"HSE06": 0.27, "screened hybrid": 0.67, "r²SCAN+rVV10": 0.23, "rev-vdW-DF2": 0.22, "r²SCAN+rVV10 with spin–orbit coupling": 0.23}, "notes_on_the_results": {"caution": ["A carrier spreads over the cell, so this is a shallow, band-like level whose depth is mostly set by the cell's size, above all in the screened hybrid. In r²SCAN+rVV10 it moves by +0.05 eV from Γ to the zone's boundary."]}}], "agreement_of_the_methods": "HSE06, r²SCAN+rVV10 and rev-vdW-DF2 agree on the sign of the formation energy from the elements, and span 0.32 eV, or 13% of the largest. HSE06, screened hybrid, r²SCAN+rVV10 and rev-vdW-DF2 agree on its charge at mid-gap. From the vacuum, the 4 functionals' (+1/0) levels span 0.41 eV, or 19% of HSE06's gap.", "states": [{"charge": 1, "method": "HSE06", "net_spin_μB": 0, "structure": "One C lies on a site of S, with 3 H at 1.11 Å and 3 Hf at 2.61 and 2.63 (×2) Å. One H lies 0.51 Å outwards and 0.97 Å sideways from a site of S, with 1 C at 1.11 Å and 1 Hf at 2.36 Å. One H lies 0.51 Å outwards and 0.97 Å sideways from a site of S, with 1 C at 1.11 Å and 1 Hf at 2.36 Å. One H lies 0.53 Å outwards and 0.97 Å sideways from a site of S, with 1 C at 1.11 Å and 1 Hf at 2.36 Å.", "Bader_charges_e": ["C -0.72", "H +0.02", "H +0.02", "H +0.02"], "one_electron_levels_in_the_gap_eV": {"HSE06": [], "r²SCAN+rVV10 with spin–orbit coupling": []}, "charge_correction_eV": 0.5, "nearest_atoms": ["C 0.00 0.00 1.34", "H 0.84 0.49 1.87", "H -0.84 0.48 1.87", "H 0.01 -0.97 1.88", "Hf 0.00 -2.14 -0.16", "Hf -1.87 1.08 -0.17", "Hf 1.87 1.08 -0.17", "S 1.81 3.10 1.37", "S -3.59 0.01 1.36", "S 1.79 -3.11 1.37", "S -1.80 3.10 1.36", "S 3.59 0.01 1.37", "S -1.79 -3.11 1.37", "S 1.83 -1.05 -1.52", "S -1.82 -1.05 -1.52", "S 0.00 2.11 -1.52"]}, {"charge": 0, "method": "HSE06", "net_spin_μB": 1, "structure": "One C lies on a site of S, with 3 H at 1.11 Å and 3 Hf at 2.62 (×2) and 2.64 Å. One H lies 0.53 Å outwards and 0.98 Å sideways from a site of S, with 1 C at 1.11 Å and 1 Hf at 2.36 Å. One H lies 0.52 Å outwards and 0.97 Å sideways from a site of S, with 1 C at 1.11 Å and 1 Hf at 2.36 Å. One H lies 0.53 Å outwards and 0.97 Å sideways from a site of S, with 1 C at 1.11 Å and 1 Hf at 2.36 Å.", "Bader_charges_e": ["C -0.72", "H +0.02", "H +0.02", "H +0.02"], "electrons_spread_over_the_cell": 1, "one_electron_levels_in_the_gap_eV": {"HSE06": [], "r²SCAN+rVV10 with spin–orbit coupling": []}, "nearest_atoms": ["C 0.00 0.00 1.36", "H 0.84 0.49 1.88", "H -0.84 0.49 1.88", "H 0.00 -0.97 1.89", "Hf 1.86 1.07 -0.16", "Hf -1.87 1.08 -0.16", "Hf 0.00 -2.15 -0.15", "S 1.80 3.10 1.37", "S -1.81 3.10 1.37", "S 3.59 0.01 1.37", "S -3.59 0.01 1.37", "S 1.78 -3.12 1.37", "S -1.79 -3.11 1.38", "S 1.83 -1.06 -1.51", "S -1.83 -1.06 -1.51", "S 0.00 2.11 -1.51"]}], "lowest_neutral_shapes_of_the_search": [{"method": "r²SCAN+rVV10, roughly, in the small cell", "above_the_lowest_eV": 0.0, "net_spin_μB": 1, "structure": "One C lies on a site of S, with 3 H at 1.11 Å and 3 Hf at 2.54, 2.59 and 2.64 Å. One H lies 0.47 Å outwards and 0.97 Å sideways from a site of S, with 1 C at 1.11 Å and 1 Hf at 2.33 Å. One H lies 0.50 Å outwards and 0.98 Å sideways from a site of S, with 1 C at 1.11 Å and 1 Hf at 2.33 Å. One H lies 0.53 Å outwards and 0.98 Å sideways from a site of S, with 1 C at 1.11 Å and 1 Hf at 2.32 Å."}, {"method": "r²SCAN+rVV10, roughly, in the small cell", "above_the_lowest_eV": 0.9, "net_spin_μB": 1, "structure": "One C lies 0.31 Å inwards and 0.06 Å sideways from a site of S, with 2 H at 1.12 Å and 3 Hf at 2.18 and 2.35 (×2) Å. One H lies 0.50 Å outwards and 0.74 Å sideways from a site of S, with 1 C at 1.12 Å and 1 Hf at 2.21 Å. One H lies 0.29 Å outwards and 0.96 Å sideways from a site of S, with 1 C at 1.11 Å. One H lies 1.28 Å beyond the sheet's outer plane of atoms, in line with a site of S along the normal, with 1 S at 1.35 Å."}], "run_times": ["r²SCAN+rVV10 single point in our DFT code (36 atoms): 14 s on 4 vCPUs (AMD EPYC).", "r²SCAN+rVV10 rough relaxations of the search, up to eight in turn, in our DFT code, 13 runs (39 atoms): 104 to 1,629 s each on 4 vCPUs (AMD EPYC 9755).", "relaxations with a learned potential, and not DFT (39 atoms): 11 s on one shared H100.", "r²SCAN+rVV10 single point in our DFT code, 4 runs (108 to 111 atoms): 45 to 269 s each on 16 vCPUs (AMD EPYC, AMD EPYC 9755, Intel Xeon 6975P-C).", "r²SCAN+rVV10 relaxation in our DFT code, 9 runs (111 atoms): 195 to 1,467 s each on 16 vCPUs (AMD EPYC 9755).", "HSE06 single point in our DFT code (108 atoms): 14 s on one H200.", "HSE06 relaxation in our DFT code, 3 runs (111 atoms): 21 to 24 s each on one H100.", "HSE06 search for a lower electronic state in our DFT code, 2 runs (111 atoms): 68 to 74 s each on one H100.", "r²SCAN+rVV10 search for a lower electronic state in our DFT code, 2 runs (111 atoms): 446 to 782 s each on 16 vCPUs (AMD EPYC 9755, Intel Xeon 6975P-C).", "screened hybrid single point in our DFT code (108 atoms): 819 s on 16 vCPUs (AMD EPYC).", "screened hybrid single point with a search for a lower electronic state in our DFT code, 2 runs (111 atoms): 83 to 225 s each on one H100.", "rev-vdW-DF2 single point in our DFT code (108 atoms): 36 s on 16 vCPUs (AMD EPYC).", "rev-vdW-DF2 relaxation with a search for a lower electronic state in our DFT code, 2 runs (111 atoms): 260 to 573 s each on 16 vCPUs (AMD EPYC 9755).", "r²SCAN+rVV10 spin–orbit single point in our DFT code (108 atoms): 107 s on 32 vCPUs (AMD EPYC).", "r²SCAN+rVV10 spin–orbit single point with a search for a lower electronic state in our DFT code, 2 runs (111 atoms): 28 to 53 s each on one H100."]}